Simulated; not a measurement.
{"formula": "V3As2", "space_group": "P4/m", "property": "orbital make-up of the electronic states", "method": {"name": "r²SCAN, with Löwdin's projections of the states", "program": "our DFT code", "known_error": "In our tests on 61 crystals, our DFT code and VASP agreed within 0.05 eV on a centre and 1 point on a share nine times in ten, but another choice of orbitals often changes a share by 10 to 60% of itself, and typically moves a centre by 0.1 eV, or by 0.3 for an early metal's d and 0.7 for a metal's p."}, "notes": ["Our DFT code projects the states on free atoms' orbitals, made orthogonal by Löwdin's method, and our own script averages over energy, so counts and shares are approximate.", "A shell's centre is the mean energy of the middle 80% of its filled states, over all its element's atoms, and its marks are the means around their 10% and 90% points. Its count includes its share of the bonds, so a formally empty shell has one too.", "Energies are from the Fermi level, and states are counted down to −17 eV. A shell may have gaps between its marks, so its centre is a mean and needn't be a level. Weight in a distant band can pull a mark far out, and the centre too.", "Densities of states are of both spins, and are converged to about 5%, except beside narrow peaks and in dips. Those at the Fermi level are averaged over about 0.1 eV, so beside a steep edge they take in its tail.", "The rest of the states lies in shells that aren't named, such as most elements' outer s, or in no orbital, as between the atoms. Most metals' empty p shells aren't projected on, so their neighbours' counts and shares take in part of that weight.", "The remaining notes are on the crystal's structure and ground state.", "r²SCAN can give a metal moments that are too large, or that the real one lacks, and can choose the wrong order.", "r²SCAN's large moments on V made several metals' volumes over 5% too large in our tests."], "structure": {"cell": {"a": 9.531, "c": 3.319}, "sites": [["V", "1a", 0, 0, 0], ["V", "1d", 0.5, 0.5, 0.5], ["V", "2e", 0, 0.5, 0], ["V", "4j", 0.3146, 0.3736, 0], ["V", "4k", 0.1022, 0.7893, 0.5], ["As", "4j", 0.0875, 0.2546, 0], ["As", "4k", 0.217, 0.548, 0.5]], "relaxed_in": "r²SCAN", "starting_structure": "a measured one from the Crystallography Open Database"}, "values": {"filled_shells": {"V 3d": {"electrons_per_atom": 4.0, "centre_eV": -1.89, "lower_mark_eV": -4.8, "upper_mark_eV": -0.4}, "As 4s": {"electrons_per_atom": 1.6, "centre_eV": -12.0, "lower_mark_eV": -13.0, "upper_mark_eV": -9.5}, "As 4p": {"electrons_per_atom": 3.8, "centre_eV": -4.18, "lower_mark_eV": -6.1, "upper_mark_eV": -2.2}}, "states_at_the_fermi_level_per_eV_per_atom": 0.43, "mean_states_per_eV_per_atom_in_ranges_from_the_fermi_level": {"−1.5 to 0 eV": 0.87, "−0.3 to 0 eV": 0.66, "0 to 0.3 eV": 0.35, "0 to 1.5 eV": 0.79}, "shares_at_the_fermi_level_percent": {"V 3d": 87, "As 4p": 9, "As 4s": 1, "the rest": 4}, "states_at_the_fermi_level_per_eV_per_atom_of_its_element": {"V 3d": 0.63, "As 4s": 0.006, "As 4p": 0.093}}, "ground_state": {"method": "r²SCAN", "program": "our DFT code", "energy_above_hull_meV_per_atom": 1, "magnetic_order": "ferrimagnetic"}, "notes_on_the_results": {"notes": ["Within 1.5 eV of the Fermi level the density of states, per eV and atom and averaged over about 0.1 eV, is highest (1.28) at +1.25 eV. Within 1.5 eV of the Fermi level it is lowest (0.33) at +0.15 eV."]}, "run_times": {"this_property": ["Our DFT code, r²SCAN single point with density of states (20 atoms, 176 k-points, 980-point k-mesh for the density of states, spin-polarised): 1.7 min on 16 vCPUs (AMD EPYC)."]}}